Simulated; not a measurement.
{"formula": "NaLiCu2F8", "space_group": "I422", "property": "spin–orbit splittings at the band edges", "method": {"name": "r²SCAN with spin–orbit coupling", "program": "dft", "known_error": "In our tests on 11 semiconductors with no atom heavier than tellurium, r²SCAN's split-off energies were typically 5% under the measured ones (in Carrier and Wei, arXiv:cond-mat/0403409), while its gaps are usually too narrow, and its spin splittings have had only one test against measurement (Sakano et al., arXiv:1205.3005)."}, "notes": ["The bands, and so the gap, were made self-consistent with spin–orbit coupling, with no atom moved.", "Coordinates of k are in the reciprocal axes of the conventional cell.", "The remaining notes are on the crystal's structure and ground state.", "In our tests on oxides and fluorides of Cu or Ag that is beyond divalent, the gap in r²SCAN was typically 45 to 65% narrower than HSE06's, which may itself be too wide."], "values": {"r²SCAN_gap_without_the_coupling_eV": 1.67, "r²SCAN_gap_with_the_coupling_eV": 1.66, "valence_top_at": "zone-boundary point k = (0, 0, 1)", "conduction_bottom_at": "zone-boundary point k = (0.5, 0.5, 0)", "valence_spin_splitting_meV": 0, "valence_spin_splitting_coefficient_α_eV_Å": "under 0.05", "conduction_spin_splitting_meV": 0, "conduction_spin_splitting_coefficient_α_eV_Å": "under 0.05"}, "structure": {"cell": {"a": 5.249, "c": 9.781}, "sites": [["Na", "2a", 0, 0, 0], ["Li", "2b", 0, 0, 0.5], ["Cu", "4d", 0, 0.5, 0.25], ["F", "16k", 0.1641, 0.324, 0.625]], "relaxed_in": "r²SCAN", "starting_structure": "a calculated one, made by putting other elements into a structure from the Materials Project or the Crystallography Open Database and relaxing it with the learned potential PET-OMat"}, "ground_state": {"method": "r²SCAN", "program": "dft", "energy_above_hull_meV_per_atom": 65, "magnetic_order": "none"}, "notes_on_the_results": {"notes": ["Without the coupling, neither edge is a threefold level that lies clear of the other bands, so no split-off energy is given.", "Spins at the valence edge: the band's two branches lie within 1 meV of each other. Near the zone-boundary point k = (0, 0, 1) they have no splitting that is linear in k, or one with a coefficient under 0.05 eV Å. The fit gives about 0.016, which is too small to be resolved here.", "Spins at the conduction edge: the band's two branches lie within 1 meV of each other. Near the zone-boundary point k = (0.5, 0.5, 0) they have no splitting that is linear in k, or one with a coefficient under 0.05 eV Å."]}, "run_times": {"this_property": ["r²SCAN+SOC single point with band energies (12 atoms, 75 k-points, with a search for the band edges over many further k-points): 10 s on 16 vCPUs (AMD EPYC)."]}}